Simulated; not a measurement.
{"formula": "Bi14O16(SO2)(SO4)4", "space_group": "C2", "property": "refractive index and optical absorption", "method": {"name": "r²SCAN with spin–orbit coupling, by independent particles, with the shift that would give HSE06's gap without the coupling, and without excitons, local fields or phonons", "program": "dft", "known_error": "In our tests it missed 15 measured gaps of compounds of Tl, Pb or Bi by 0.4 eV on average, mostly too low, and eight refractive indices were 4% too high."}, "notes": ["Each transition is smeared by 0.1 eV, which limits how well an onset is placed.", "Local fields would lower the index and the absorption most for light polarised perpendicular to its layers. In our tests on four layered semiconductors, that index less the one within the layers was 0.2 to 0.6 too high, so a large birefringence may be half the real one, and a small one many times too small or of the wrong sign.", "The remaining notes are on the crystal's structure and ground state.", "The gap in r²SCAN is typically 20 to 30% too narrow, by our tests.", "With spin–orbit coupling a gap in r²SCAN is usually too narrow, so it needn't be nearer the real one than the gap without."], "caution": "Some of these results are doubtful; see the notes after them.", "structure": {"cell": {"a": 21.982, "b": 5.696, "c": 14.94, "beta": 119.12}, "sites": [["Bi", "4c", 0.0084, 0, 0.2019], ["Bi", "4c", 0.0377, 0.5003, 0.3887], ["Bi", "4c", 0.1345, -0.0134, 0.0758], ["Bi", "4c", 0.1459, 0.4237, 0.2573], ["Bi", "4c", 0.1828, 0.9006, 0.4671], ["Bi", "4c", 0.2103, 0.4639, 0.6511], ["Bi", "4c", 0.239, 0.0021, 0.8634], ["S", "2a", 0, 0.7089, 0], ["S", "4c", 0.0922, 0.0084, 0.6221], ["S", "4c", 0.14, 0.51, 0.8852], ["O", "4c", 0.0642, 0.5459, 0.8237], ["O", "4c", 0.0607, 1.079, 0.685], ["O", "4c", 0.065, 0.5538, 0.0659], ["O", "4c", 0.0698, 0.2639, 0.3119], ["O", "4c", 0.0704, 0.7664, 0.3171], ["O", "4c", 0.0719, 0.772, 0.5802], ["O", "4c", 0.0798, 0.1845, 0.5423], ["O", "4c", 0.0972, 0.0662, 0.1805], ["O", "4c", 0.1475, 0.5447, 0.4857], ["O", "4c", 0.1703, 0.6885, 0.971], ["O", "4c", 0.1566, 0.2745, 0.9345], ["O", "4c", 0.1752, 0.5415, 0.8237], ["O", "4c", 0.1718, 0.0075, 0.6895], ["O", "4c", 0.2093, 0.7534, 0.1821], ["O", "4c", 0.2026, 0.2628, 0.1725], ["O", "4c", 0.2298, 0.2216, 0.3831], ["O", "4c", 0.2332, 0.7292, 0.395]], "relaxed_in": "r²SCAN", "starting_structure": "a calculated one from the Open Quantum Materials Database"}, "values": {"refractive_index_at_long_wavelengths": 2.22, "electronic_permittivity": 4.93, "refractive_index_at_589_nm": 2.29, "refractive_index_at_589_nm_by_polarisation": {"at 51° from a": 2.17, "along b": 2.36, "at 22° from c": 2.38}, "birefringence_at_long_wavelengths": 0.126, "birefringence_at_589_nm": 0.205, "abbe_number": null, "onset_of_direct_absorption_at_1_per_μm_eV": 1.76, "onset_above_band_gap_eV": 0.1, "onset_of_direct_absorption_at_10_per_μm_eV": 4.26, "direct_absorption_at_589_nm_per_μm": 8.3, "efficiency_of_an_ideal_solar_cell_0.5_μm_thick_by_direct_absorption_percent": 25.3}, "ground_state": {"method": "r²SCAN", "program": "dft", "energy_above_hull_meV_per_atom": 31, "magnetic_order": "none"}, "notes_on_the_results": {"notes": ["Every transition is moved up by 0.57 eV, which without the coupling would make the least direct gap 2.20 eV, as in HSE06. The coupling narrows r²SCAN's least direct gap by 0.44 eV, to 1.20 eV, which the shift makes 1.76 eV. It narrows r²SCAN's band gap by 0.43 eV, and the same change turns the 2.09 eV in HSE06 into 1.66 eV.", "The absorption at 589 nm is rough: near that height above the edge, a sum on this k-mesh without the coupling is up to 30% off the converged absorption. The absorption that is given below without the coupling is the converged one.", "The polarisations' onsets lie close together: their spread, from where one reaches 1 per μm to where all do, is 0.06 eV.", "Up to 9 eV, the mean ε₂, smoothed, has peaks of 1.7 at 2.1 eV and 5.1 at 6.9 eV.", "Light of 589 nm lies above the direct gap, so the index there is the real part of a complex one, which we haven't tested and which can change fast with the wavelength. The mean index doesn't rise from 656 nm to 486, where it is 2.50 and 2.19, so it has no Abbe number.", "Sunlight (AM1.5G) offers 23.7 mA/cm² above the band gap of 1.66 eV, of which a film 500 nm thick on a mirror, with no reflection at its front, absorbs 20.2 by direct transitions. With only the radiative loss of a perfect absorber with that gap, a film's efficiency would be 25.3%.", "Without the coupling, by the same functional and shift, absorption would reach 1 per μm at 2.24 eV, which is 0.15 eV above its band gap of 2.09 eV; the spread between polarisations would be 0.25 eV; the index at 589 nm would be 2.30; a film's efficiency would be 15.9%.", "The remaining notes are on the crystal's structure and ground state.", "The crystal's relaxation moved far from the starting structure.", "The ground state's band edges weren't searched for again with spin–orbit coupling, so its gap with that may be too wide."]}, "run_times": {"this_property": ["r²SCAN single point, 2 runs (53 atoms): 19 s (16 k-points) and 54 s (54 k-points) on 16 vCPUs (AMD EPYC).", "HSE06 single point with band energies (53 atoms, 16 k-points, bands at 6 k-points): 3.5 min on 32 vCPUs (AMD EPYC).", "r²SCAN+SOC single point with band energies (53 atoms, 16 k-points, with a search for the band edges over many further k-points): 99 s on 16 vCPUs (AMD EPYC).", "r²SCAN+SOC single point with independent-particle optics (53 atoms, 24 k-points, 192-point k-mesh for the optics, 338 empty bands): 2.3 h on 32 vCPUs (AMD EPYC).", "r²SCAN single point with independent-particle optics, 2 runs (53 atoms, 24 k-points, 169 empty bands): 16 min (192-point k-mesh for the optics) and 23 min on 16 vCPUs (AMD EPYC).", "Together these used 88 vCPU-hours."]}}